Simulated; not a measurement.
{"formula": "Fe3Co4Ga", "space_group": "P4/mmm", "property": "plasma frequency and Fermi velocity", "method": {"name": "r²SCAN", "program": "The DFT code and BoltzTraP2 26.3.1", "known_error": "In our tests on 28 metals, its plasma frequencies missed the measured ones by 13% in the median and were mostly too high, most of all in the magnets Fe and FeSn, at 1.7 and 2.6 times the measured."}, "notes": ["BoltzTraP2 interpolated the bands from 205 irreducible k-points. The sums over the Fermi surface are at 300 K, without spin–orbit coupling. The plasma frequency is Drude's, unscreened. All electrons are taken to have one mean free path λ, which isn't calculated. Correlations that make electrons heavier are left out.", "These are the figures of the magnetic order that is given, and can change much with that order.", "The remaining notes are on the crystal's structure and ground state.", "r²SCAN can give a metal moments that are too large, or that the real one lacks, and can choose the wrong order."], "values": {"plasma_frequency_eV": 5.66, "rms_fermi_velocity_1e5_m_per_s": 9.09, "resistivity_times_mean_free_path_1e-16_ohm_m2": 14.7, "lowest_plasma_frequency_eV": 5.54, "highest_plasma_frequency_eV": 5.9, "resistivity_times_mean_free_path_along_best_axis_1e-16_ohm_m2": 14.5, "resistivity_times_mean_free_path_along_worst_axis_1e-16_ohm_m2": 14.9, "spin_polarisation_of_current_percent": 98}, "structure": {"cell": {"a": 4.016, "c": 5.69}, "sites": [["Fe", "1a", 0, 0, 0], ["Fe", "1b", 0, 0, 0.5], ["Fe", "1c", 0.5, 0.5, 0], ["Co", "4i", 0, 0.5, 0.2435], ["Ga", "1d", 0.5, 0.5, 0.5]], "relaxed_in": "r²SCAN", "starting_structure": "a calculated one from the Alexandria database"}, "ground_state": {"method": "r²SCAN", "program": "dft", "energy_above_hull_meV_per_atom": 0, "magnetic_order": "ferromagnetic"}, "notes_on_the_results": {"notes": ["The plasma frequency is 5.54 eV in the ab plane and 5.90 along c, with a root mean square of 5.66.", "The resistivity times λ is 14.9 × 10⁻¹⁶ Ω m² in the ab plane and 14.5 along c, with a harmonic mean of 14.7.", "The mean plasma frequency is 5.63 eV for the majority spin and 0.58 eV for the minority spin, which add in squares. In these sums the two spins have 0.15 and 0.02 states per eV and atom, with root-mean-square velocities of 9.52 and 2.97 × 10⁵ m/s. With one relaxation time, the current's spin polarisation is 98%, in favour of the majority spin."]}, "run_times": {"this_property": ["r²SCAN single point with band energies, 3 runs (8 atoms, 864 k-points, spin-polarised): from 9 s (bands at 90 k-points) to 17 s (bands at 320 k-points) on 16 vCPUs (AMD EPYC), summing to 39 s.", "BoltzTraP2, band interpolation and Boltzmann transport, 2 runs (8 atoms, 13 bands): 18 s (90 irreducible k-points) and 20 s (205 irreducible k-points) on 4 vCPUs (AMD EPYC).", "Together these used 13 vCPU-minutes."]}}